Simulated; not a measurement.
{"formula": "GeSe", "space_group": "Pnma", "property": "a calculation that gave no result", "of": {"calculation": "a search for hops corrected by DFT", "settings": {"ion": "Ge", "by": "vacancy", "directions": 3}}, "method": {"name": "a search for hops corrected by DFT, for the crystal as relaxed in r²SCAN+rVV10", "program": "UPET 0.3.1, and the DFT code"}, "notes": ["The remaining notes are on the crystal's structure and ground state.", "A real form can lie above another if it is made at high pressure or temperature. DFT can also misrank two forms, as r²SCAN puts rutile above anatase, and hcp Co above bcc."], "caution": "The crystal's structure or ground state is in some doubt; see the notes after the results.", "structure": {"cell": {"a": 10.957, "b": 3.798, "c": 4.547}, "sites": [["Ge", "4c", 0.1242, 0.25, 0.1164], ["Se", "4c", 0.3518, 0.25, 0.9896]], "relaxed_in": "r²SCAN+rVV10", "starting_structure": "a measured one from the Crystallography Open Database"}, "ground_state": {"method": "r²SCAN+rVV10", "program": "dft", "energy_above_hull_meV_per_atom": 29, "magnetic_order": "none"}, "notes_on_the_results": {"notes": ["No barrier is given for Ge by vacancies in all three directions, since DFT didn't settle the saddle in 10 steps from the learned potential's structure. The search ran in the learned potential PET-MAD, in a supercell of 64 atoms that repeats every 11.8 Å, with the crystal's lattice held. The vacancy is made by removing Ge²⁺, against a uniform background charge. Ge has covalent bonds here, so a real vacancy may take a lower charge. Energies are counted from the vacancy's lowest form, and the potential's values, in the same supercell, are in brackets. Those come from structures that the potential relaxed and DFT didn't. The hops calculated in r²SCAN+rVV10 are one of 4.05 Å along ⟨122⟩, with its saddle at 1.11 eV (0.98); one of 3.48 Å along ⟨121⟩, at 1.25 eV (1.13); one of 4.81 Å, at 2.08 eV (1.48). DFT's steps broke off before they had settled the saddle at 2.08 eV, so that energy is only the last step's, and is no result. The potential's own energies, on structures that it relaxed and DFT didn't, give 1.13 eV in this supercell. Taken as they stand, DFT's give a path in all three directions at 1.25 eV. That figure comes from a run that broke down, so it is no result. In the supercell the potential has 0.88 eV for the saddle that limits its own easiest path, and on the same structures, with no atom moved, a second potential, PET-OMat, has 0.76 eV.", "The remaining notes are on the crystal's structure and ground state.", "The crystal lies 29 meV per atom above another structure of this formula, one from Alexandria in space group R-3m.", "At its size, the gap in r²SCAN+rVV10 is typically 20 to 40% too narrow, by our tests, and can be under half the real one."]}, "run_times": {"this_calculation": ["The learned potential PET-MAD, relaxations and nudged elastic bands for a vacancy's hops (63 atoms, at least 4 paths, minima and saddles relaxed again with 319 atoms): 12 min on 16 vCPUs (AMD EPYC).", "The learned potential PET-MAD, finite-difference Hessian to precondition DFT's steps, 4 runs (63 atoms): 33 to 42 s each on 4 vCPUs (AMD EPYC), summing to 2.4 min.", "r²SCAN+rVV10 single point, 23 runs (63 atoms, 1 k-point, charged cell): 33 s to 2.0 min each on 4 vCPUs, summing to 21 min.", "Together these used 4.7 vCPU-hours."]}}